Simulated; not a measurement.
{"formula": "Sr2CrF8", "space_group": "C2/m", "property": "orbital make-up of the electronic states", "method": {"name": "r²SCAN+U (U = 1 eV on Cr), with Löwdin's projections of the states", "program": "our DFT code", "known_error": "In our tests on eleven compounds of Cr to Ni, VASP's U, which acts on other orbitals than our DFT code's, gave the d states 1 to 9 points more of the valence edge, in one made the lowest empty state another band's, and moved the d states' centre up by up to 0.4 eV and the anion's p down by up to 0.6 in the five where those were compared, while another choice of orbitals often changes a share by 10 to 60% of itself."}, "notes": ["Our DFT code projects the states on free atoms' orbitals, made orthogonal by Löwdin's method, and our own script averages over energy, so counts and shares are approximate.", "A shell's centre is the mean energy of the middle 80% of its filled states, over all its element's atoms, and its marks are the means around their 10% and 90% points. Its count includes its share of the bonds, so a formally empty shell has one too.", "What a shell has below the lowest energy that is counted, as in the 2s bands of N, O and F, is left out, so its count can be short.", "Energies are from the valence-band top, and states are counted down to −12 eV. A shell may have gaps between its marks, so its centre is a mean and needn't be a level. Weight in a distant band can pull a mark far out, and the centre too.", "The U lowers the filled states of the shell that it acts on and raises the empty ones, so these figures depend on its size.", "The shares of the highest filled and the lowest empty state are means over any states that are degenerate with them. Those within 0.3 eV can differ, since a flatter band nearby can outweigh that state.", "The rest of the states lies in shells that aren't named, such as most elements' outer s, or in no orbital, as between the atoms. Most metals' empty p shells aren't projected on, so their neighbours' counts and shares take in part of that weight.", "The empty d shell of Sr is projected on for the shares, and not for the counts.", "The d shell of Sr is wide enough to take in part of the neighbours' states, so its weight in the filled states can be too high.", "The remaining notes are on the crystal's structure and ground state.", "In our tests on five chlorides and bromides, the gap in r²SCAN with a U was up to 1.5 eV too narrow. We have tested no fluoride, whose gap may be several eV too narrow.", "r²SCAN+U can choose the wrong magnetic order, or give one to a crystal that really has none."], "caution": "The crystal's structure or ground state is in some doubt; see the notes after the results.", "values": {"filled_shells": {"Cr 3d": {"electrons_per_atom": 3.6, "centre_eV": -3.4, "lower_mark_eV": -5.1, "upper_mark_eV": -0.2}, "F 2p": {"electrons_per_atom": 5.6, "centre_eV": -2.58, "lower_mark_eV": -4.6, "upper_mark_eV": -0.9}}, "shares_within_0.3_eV_of_the_valence_band_top_percent": {"Cr 3d": 53, "F 2p": 43, "Sr 4d": 1, "the rest": 3}, "shares_within_0.3_eV_of_the_conduction_band_bottom_percent": {"Cr 3d": 67, "F 2p": 28, "Sr 4d": 1, "the rest": 3}, "shares_of_the_highest_filled_state_percent": {"Cr 3d": 53, "F 2p": 44, "the rest": 3}, "shares_of_the_lowest_empty_state_percent": {"Cr 3d": 69, "F 2p": 26, "Sr 4d": 1, "the rest": 4}, "other_spins_edge_below_the_valence_band_top_eV": 0.66, "other_spins_edge_above_the_conduction_band_bottom_eV": 1.64, "top_and_bottom_have_opposite_spins": false}, "structure": {"cell": {"a": 9.916, "b": 7.504, "c": 4.685, "beta": 110.28}, "sites": [["Sr", "4i", 0.3366, 0, 0.6396], ["Cr", "2a", 0, 0, 0], ["F", "4i", 0.1114, 0, 0.7732], ["F", "4i", 0.4062, 0, 0.1901], ["F", "8j", 0.12, 0.171, 0.2487]], "relaxed_in": "r²SCAN+U (U = 1 eV on Cr)", "starting_structure": "a calculated one from the Alexandria database"}, "ground_state": {"method": "r²SCAN+U", "program": "our DFT code", "energy_above_hull_meV_per_atom": 17, "magnetic_order": "ferromagnetic", "kind_of_order_is_decided_in_this_method": false}, "notes_on_the_results": {"notes": ["The remaining notes are on the crystal's structure and ground state.", "The magnetic order is undecided, since the lowest states are too close to rank with confidence.", "The gap depends on the order: in r²SCAN+U and on the same k-points, another state, with opposed spins and no net moment, has a gap that is 0.14 eV wider.", "The electrons with a U may settle in several states, and this is the lowest that a search found in this cell."]}, "run_times": {"this_property": ["Our DFT code, r²SCAN+U single point with density of states, 2 runs (11 atoms, 150 k-points, 1,300-point k-mesh for the density of states, spin-polarised): 42 to 44 s each on 16 vCPUs (AMD EPYC).", "Of these, the runs added for the analysis of the shells (methods run: r²SCAN+U) used 12 vCPU-minutes.", "Of these, the runs added for the analysis of the band edges (methods run: r²SCAN+U) used 11 vCPU-minutes.", "A calculation may also rest on runs that weren't added for it."]}}